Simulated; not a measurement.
{"formula": "Ba2Mg2As2O", "space_group": "C2/m", "property": "phonon spectrum", "method": {"name": "harmonic phonons by finite displacements in r²SCAN", "program": "The DFT code for the forces and phonopy 4.13 for the interpolation, with our own scripts for the force constants and sums", "known_error": "In our tests of r²SCAN on insulators without moments, the highest optical frequency at Γ, without any longitudinal shift, was typically 1.3% from the measured one (91 crystals) and the entropy at 298 K 1.2% (62), with nine in ten within about 6 and 4%, but one soft polar mode was 30% too low."}, "notes": ["The force constants are from frozen waves at 6 distinct wavevectors, on a superlattice that is at least 8 Å across.", "The LO–TO splitting is from Born charges and ε∞ found by perturbation theory with r²SCAN.", "The optical frequencies at Γ are without the shift of the longitudinal modes.", "On a superlattice under 10 Å across the displacements may be off by 5% or more, since it has few of the long waves on which they rest.", "The sums over the modes are given whether or not the crystal survives to each temperature, and leave out anharmonicity and thermal expansion.", "An instability between the calculated wavevectors could be missed, as could a weak one to a uniform strain.", "The Debye temperature is that of a Debye spectrum with the same mean frequency, and can lie far from the usual one, which rests on the sound waves.", "The dispersion's lines are in the reciprocal axes of the conventional cell, and run from Γ up to the wave that doubles the primitive cell. A point with * is interpolated, which is least sure for the lowest branches, and can make a real mode imaginary. At ζ = 0 the longitudinal modes have their shift for that direction. On a superlattice under 10 Å across, a low mode with * can be off by half or more, as one was in our test of HfVGe.", "Wavevectors q are in the reciprocal axes of the conventional cell.", "The remaining notes are on the crystal's structure and ground state.", "The gap in r²SCAN is typically 20 to 30% too narrow, by our tests."], "values": {"has_imaginary_modes": false, "highest_frequency_cm-1": 602, "optical_frequencies_at_gamma_cm-1": [55, 83, 83, 84, 99, 118, 128, 133, 162, 189, 197, 232, 246, 288, 292, 305, 360, 569], "highest_longitudinal_frequency_at_gamma_cm-1": 602, "frequencies_at_zone_boundary_cm-1": {"q = (0, 0, 1/2)": [43, 56, 60, 68, 80, 83, 89, 102, 124, 127, 129, 169, 182, 184, 235, 247, 289, 293, 344, 365, 571], "q = (1, 0, 1/2)": [48, 56, 58, 69, 85, 89, 99, 102, 112, 119, 138, 150, 190, 206, 245, 269, 281, 284, 298, 354, 593], "q = (1, 0, 0)": [52, 52, 59, 68, 87, 96, 97, 107, 109, 124, 144, 147, 186, 204, 243, 265, 276, 281, 300, 355, 587], "q = (1/2, 1/2, 0)": [55, 67, 68, 76, 79, 97, 102, 114, 130, 133, 145, 166, 185, 212, 241, 242, 267, 311, 322, 355, 567], "q = (1/2, 1/2, 1/2)": [62, 64, 66, 81, 89, 92, 100, 107, 121, 126, 147, 171, 186, 212, 240, 243, 270, 305, 339, 355, 567]}, "dispersion_cm-1": {"(ζ, 0, 0)": {"ζ = 0": [0, 0, 0, 55, 83, 83, 89, 99, 128, 133, 157, 162, 189, 197, 232, 246, 288, 292, 308, 360, 599], "ζ = 1/4*": [21, 21, 40, 53, 79, 84, 87, 106, 127, 129, 154, 161, 188, 199, 232, 247, 287, 294, 305, 360, 598], "ζ = 1/2*": [39, 41, 52, 71, 74, 85, 88, 115, 118, 123, 147, 158, 187, 202, 234, 251, 285, 297, 297, 359, 593], "ζ = 3/4*": [49, 51, 55, 69, 83, 89, 101, 105, 114, 122, 142, 153, 186, 204, 240, 257, 282, 285, 299, 356, 589], "ζ = 1": [52, 52, 59, 68, 87, 96, 97, 107, 109, 124, 144, 147, 186, 204, 243, 265, 276, 281, 300, 355, 587]}, "(0, ζ, 0)": {"ζ = 0": [0, 0, 0, 55, 83, 84, 99, 118, 127, 128, 133, 162, 194, 197, 232, 246, 292, 305, 346, 360, 569], "ζ = 1/4*": [43, 53, 66, 78, 79, 88, 94, 114, 116, 139, 144, 162, 190, 201, 230, 241, 287, 306, 339, 358, 567], "ζ = 1/2*": [55, 69, 71, 73, 86, 99, 110, 114, 116, 132, 149, 164, 186, 214, 238, 243, 266, 310, 324, 354, 567], "ζ = 3/4*": [52, 62, 69, 79, 86, 92, 102, 110, 123, 124, 143, 146, 195, 213, 244, 256, 259, 300, 311, 353, 577], "ζ = 1": [52, 52, 59, 68, 87, 96, 97, 107, 109, 124, 144, 147, 186, 204, 243, 265, 276, 281, 300, 355, 587]}, "(0, 0, ζ)": {"ζ = 0": [0, 0, 0, 55, 83, 83, 99, 117, 128, 133, 136, 162, 189, 197, 236, 246, 288, 292, 347, 360, 571], "ζ = 1/8*": [16, 18, 25, 55, 82, 83, 98, 118, 128, 132, 133, 163, 188, 195, 235, 246, 287, 293, 346, 361, 571], "ζ = 1/4*": [30, 36, 49, 55, 80, 84, 94, 119, 125, 128, 130, 166, 186, 190, 235, 247, 288, 294, 345, 363, 571], "ζ = 3/8*": [39, 51, 55, 68, 76, 83, 90, 110, 124, 128, 128, 168, 185, 185, 235, 247, 289, 293, 344, 364, 571], "ζ = 1/2": [43, 56, 60, 68, 80, 83, 89, 102, 124, 127, 129, 169, 182, 184, 235, 247, 289, 293, 344, 365, 571]}}, "density_of_states": {"bin_width_cm-1": 40, "percent_of_modes": [1, 20, 20, 14, 8, 7, 9, 8, 7, 1, 0, 0, 0, 0, 5, 0]}, "mean_frequency_cm-1": 185, "mean_frequency_by_element_cm-1": {"Ba": 81, "Mg": 279, "As": 139, "O": 299}, "debye_temperature_of_the_mean_frequency_K": 355, "widest_gap_cm-1": 201, "branch_groups": [{"branches": 12, "range_cm-1": [0, 171], "kinetic_energy_percent": {"Ba": 49, "As": 42}}, {"branches": 2, "range_cm-1": [182, 218], "kinetic_energy_percent": {"O": 56, "As": 28, "Mg": 15}}, {"branches": 6, "range_cm-1": [230, 365], "kinetic_energy_percent": {"Mg": 81, "O": 10}}, {"branches": 1, "range_cm-1": [566, 602], "kinetic_energy_percent": {"O": 79, "Mg": 21}}], "zero_point_energy_meV_per_atom": 34.4, "vibrational_free_energy_meV_per_atom": {"50 K": 34, "100 K": 29, "200 K": 9, "298 K": -22, "600 K": -158, "1000 K": -397}, "vibrational_entropy_J_per_K_mol_atoms": {"50 K": 4.6, "100 K": 12.7, "200 K": 25.5, "298 K": 34.3, "600 K": 50.9, "1000 K": 63.4}, "isochoric_heat_capacity_J_per_K_mol_atoms": {"50 K": 8.3, "100 K": 15.3, "200 K": 21.0, "298 K": 22.9, "600 K": 24.4, "1000 K": 24.7}, "isochoric_specific_heat_at_298_K_J_per_g_K": 0.327, "mean_on_site_force_constant_N_per_m": {"Ba": 62, "Mg": 123, "As": 97, "O": 113}, "rms_displacement_along_one_axis_at_298_K_Å": {"Ba": 0.107, "Mg": 0.092, "As": 0.092, "O": 0.125}, "rms_displacement_along_one_axis_at_0_K_Å": {"Ba": 0.041, "Mg": 0.054, "As": 0.043, "O": 0.071}, "rms_displacement_by_axis_at_298_K_Å": {"Ba": {"a": 0.096, "b": 0.113, "c": 0.107}, "Mg": {"a": 0.082, "b": 0.093, "c": 0.099}, "As": {"a": 0.097, "b": 0.087, "c": 0.092}, "O": {"a": 0.08, "b": 0.144, "c": 0.137}}}, "structure": {"cell": {"a": 12.26, "b": 4.296, "c": 7.592, "beta": 122.08}, "sites": [["Ba", "4i", 0.4502, 0, 0.698], ["Mg", "4i", 0.181, 0, 0.0736], ["As", "4i", 0.189, 0, 0.723], ["O", "2a", 0, 0, 0]], "relaxed_in": "r²SCAN", "starting_structure": "a calculated one from the Open Quantum Materials Database"}, "ground_state": {"method": "r²SCAN", "program": "dft", "energy_above_hull_meV_per_atom": 56, "magnetic_order": "none"}, "notes_on_the_results": {"notes": ["The zone's boundary is listed only where a wave doubles the cell. The softest mode there has 82% of its kinetic energy on Ba and 12% on As, and moves the atoms mostly along b. Ba moves furthest."]}, "run_times": {"this_property": ["r²SCAN single point, 17 runs (7 atoms, 192 k-points): 15 to 37 s each on 4 vCPUs (AMD EPYC), summing to 8.0 min.", "r²SCAN single point, 48 runs (14 atoms, 96 k-points): 10 to 17 s each on 16 vCPUs (AMD EPYC), summing to 11 min.", "r²SCAN DFPT permittivity and Born charges with their ground state (7 atoms, 108 k-points, further k-points of its own for the field's response): 37 s on 16 vCPUs (AMD EPYC).", "phonopy, phonon spectrum and thermal properties from given force constants (7 atoms): 3 s on 4 vCPUs (AMD EPYC).", "phonopy, phonon density of states from given force constants (7 atoms): 2 s on 4 vCPUs (AMD EPYC).", "phonopy, phonon dispersion from given force constants (7 atoms): 1 s on 4 vCPUs (AMD EPYC).", "Together these used 3.7 vCPU-hours."]}}